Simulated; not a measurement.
{"material": "amorphous SiO₂/largely crystalline HfO₂ with an oxide layer of 75% Ce and 25% Dy", "family": "dipole layers between amorphous silica and largely crystalline hafnia", "design": {"dopant": "Ce", "codopant": "Dy", "share": 25}, "added_cations_1e14_per_cm2": {"Ce": 5.44, "Dy": 1.81}, "method": "Learned potentials made this structure. NEP89 quenched the two films, and PET-MAD relaxed them, and then, with every mass set to 25 u, melted the middle of the stack at 5000 K, held it at 3200 K for 4.5 ps, cooled it to 1400 K in 9 ps and then to 100 K, and relaxed it. r²SCAN in our DFT code at 500 eV (PAW, Γ point, dipole correction) then relaxed it for up to 12 steps, towards 0.12 eV/Å. Atoms tagged 0 stayed where the potentials put them, and those tagged 2 moved as one body. The undoped stacks' and crystalline oxides' values were calculated beforehand in our DFT code, with the same PAW files. A threshold shift is the vacuum step of a blank, which is the same stack with a layer of HfO₂, less this stack's. The learned potential is poor for open 4f shells, so it melted Y in place of Dy, and only the DFT relaxation tells the two apart. There Dy is trivalent, with its 4f electrons held in the core, so their levels are left out of the gap.", "check_against_measurements": "This method missed its check: for six elements, differences between mean shifts were 0.32 V off, where 0.25 was allowed and predicting no change gives 0.44. That supports a large change's direction, and not its size. The other quantities are unchecked. No measured shift was compared for Ce. Measured with Dy alone, in other stacks: about −0.25 V from a 1 nm cap, of which an unknown share reached the interface (Van Elshocht et al., Journal of Vacuum Science and Technology B 27, 209, 2009).", "limits": "There is no silicon channel, gate metal or fixed charge, and the layer was put at the interface by hand. The potentials have no explicit long-range electrostatics. PET-MAD's energies favour large dipoles more than r²SCAN's do, so it probably exaggerates differences between layers. The slab's free faces can set its gap. The melt's height is fixed by an assumed volume for each oxide, which the added thickness mostly repeats.", "note": "This is one small glass. Its step scatters from glass to glass by 0.6 to 1.2 V, depending on the layer, so only the mean of many is a prediction. A state's shares are as our DFT code divides it among the atoms, and another division would give other shares.", "caution": "Some of these results are doubtful; see the notes after them.", "zero_of_the_shifts": "The blank only adds HfO₂ to HfO₂, which should shift nothing, yet its vacuum step lies 0.26 ± 0.05 V from that of the stack with no layer, for an unknown cause. So the zero of these shifts is unsure by about that much, and those from the blank were mostly more negative than the measured ones.", "threshold_shift_of_all_cells_V": {"mean": -0.391, "standard_error": 0.057, "cells": 126, "mean_from_the_stack_with_no_layer": -0.13}, "r2SCAN": {"vacuum_step_hafnia_less_silica_eV": -1.18, "slab_gap_eV": 1.486, "highest_filled_state_shares": {"O": 0.95, "Si": 0.0, "Hf": 0.04, "Dy": 0.0, "Ce": 0.0}, "lowest_empty_state_shares": {"O": 0.03, "Si": 0.0, "Hf": 0.0, "Dy": 0.0, "Ce": 0.97}, "threshold_shift_V": -0.748, "largest_force_left_eV_per_angstrom": 0.117, "dopants": {"Ce": {"effective_coordination_number": 3.99, "oxygen_bond_angstrom": 2.182, "share_of_its_oxygens_on_Si": 0.62, "share_of_its_oxygens_on_Hf": 0.29}, "Dy": {"effective_coordination_number": 6.18, "oxygen_bond_angstrom": 2.32, "share_of_its_oxygens_on_Si": 0.31, "share_of_its_oxygens_on_Hf": 0.69}}, "Si_O_Si_bridges": 39, "oxygens_on_one_Si": 18, "O_O_bonds": 0}, "structure_from_the_learned_potentials": {"cell_angstrom": [10.5, 10.5, 29.0], "elements": "O O O O Si O O Si Si Si O O Si O O O O Si Si O O O O O Si Si O Si O O O O O Si Si Si O Si Si Si Si O O O O O O Si O O O O O O O O O O Si Si Si O O Si O O Si O O O Si O O O O O Hf O O Hf O O O O Hf O O O O O O O Hf O Hf O Hf O O Hf O O Hf Hf Hf Hf O Hf Hf O O Hf O O Hf O O O O O O Hf Hf O Hf O O O O O Hf Hf Hf O O Hf O Hf O O Hf O O O O O O O O O O Dy O O Ce Ce O Dy O O Ce Ce O Ce O Ce O", "tags": "10110100000110001001000101100101011111111000110110010101111011101001000121111222212212211111221112221112111221121212212121112112121222221221122211111111111111111111111", "positions_angstrom": [[0.432, 5.147, 10.119], [8.428, 9.501, 7.169], [0.935, 2.069, 9.462], [3.105, 2.342, 12.377], [6.46, 1.243, 5.692], [3.372, 4.865, 11.742], [7.334, 5.438, 5.409], [0.918, 10.482, 6.206], [5.293, 10.36, 7.937], [8.407, 6.592, 5.868], [3.147, 2.494, 5.775], [1.309, 4.155, 16.595], [4.832, 10.139, 13.235], [2.041, 4.934, 5.746], [6.105, 4.55, 7.659], [6.341, 0.931, 7.285], [5.124, 10.462, 9.515], [0.314, 2.493, 8.019], [7.405, 8.448, 7.864], [2.093, 9.987, 9.863], [0.814, 1.424, 6.929], [8.409, 8.034, 5.037], [5.873, 8.886, 7.476], [4.879, 5.434, 9.667], [0.693, 5.272, 6.613], [8.525, 9.816, 10.353], [4.111, 9.92, 14.701], [3.574, 0.929, 5.82], [9.287, 2.164, 8.412], [4.794, 2.774, 9.564], [3.861, 0.274, 7.296], [2.049, 8.315, 13.664], [2.281, 0.068, 5.308], [0.879, 9.399, 9.046], [2.595, 3.837, 12.71], [8.564, 6.07, 12.904], [4.707, 7.13, 11.656], [1.155, 6.424, 9.429], [9.622, 1.645, 9.916], [7.911, 3.705, 14.899], [1.722, 2.638, 16.932], [7.872, 6.982, 7.36], [10.147, 10.115, 5.258], [5.003, 0.852, 5.022], [8.394, 9.585, 18.37], [0.428, 7.907, 9.644], [0.218, 3.897, 7.278], [5.76, 7.264, 12.881], [0.009, 9.972, 14.128], [9.927, 5.966, 5.842], [1.153, 6.205, 7.841], [2.606, 6.695, 10.074], [7.592, 0.254, 5.032], [5.616, 6.066, 18.307], [3.555, 4.084, 7.786], [8.187, 0.912, 10.456], [7.075, 7.876, 15.954], [5.295, 6.429, 14.175], [10.343, 4.236, 11.362], [6.264, 4.364, 6.027], [3.907, 6.03, 10.798], [10.036, 10.285, 9.631], [8.117, 5.195, 14.198], [4.898, 4.13, 8.7], [9.737, 2.75, 11.097], [6.743, 2.852, 5.578], [3.355, 4.049, 6.16], [9.829, 7.017, 13.208], [0.94, 9.397, 7.41], [4.732, 4.597, 5.472], [8.635, 9.6, 5.559], [7.707, 8.752, 9.458], [4.554, 9.576, 22.162], [8.421, 2.358, 18.42], [8.434, 7.836, 20.333], [5.011, 0.939, 16.534], [7.047, 2.636, 19.856], [7.322, 0.83, 23.922], [2.025, 9.574, 21.956], [0.782, 2.576, 23.544], [7.322, 7.832, 23.934], [3.056, 6.072, 18.307], [7.322, 4.325, 23.928], [4.879, 4.33, 23.971], [9.599, 0.732, 18.719], [4.879, 7.824, 23.973], [4.558, 2.578, 22.157], [5.874, 7.849, 20.031], [3.177, 0.876, 20.233], [8.423, 0.746, 20.381], [3.146, 4.268, 20.278], [5.677, 9.529, 18.129], [6.027, 2.577, 23.551], [9.801, 9.576, 22.165], [4.44, 4.358, 18.639], [2.922, 2.62, 18.163], [4.518, 0.831, 18.541], [4.88, 0.829, 23.973], [7.274, 6.085, 21.973], [6.026, 9.576, 23.554], [3.143, 9.624, 18.261], [3.119, 7.851, 20.252], [7.025, 9.542, 19.863], [0.777, 6.077, 23.547], [1.726, 2.556, 19.91], [1.785, 9.583, 19.794], [3.824, 10.207, 12.008], [3.439, 7.826, 22.442], [6.022, 6.077, 23.554], [8.385, 4.374, 20.228], [4.424, 4.464, 16.533], [8.686, 7.828, 22.456], [0.611, 7.891, 20.124], [7.272, 9.578, 21.969], [7.074, 6.076, 19.855], [4.556, 6.078, 22.154], [10.135, 4.33, 23.975], [8.14, 4.197, 16.416], [2.076, 7.83, 23.92], [5.903, 8.879, 13.212], [9.802, 6.08, 22.161], [1.653, 6.054, 19.79], [4.372, 7.805, 18.588], [0.397, 9.587, 18.155], [3.442, 4.328, 22.439], [8.256, 6.336, 18.224], [0.602, 0.824, 20.114], [2.029, 2.579, 21.956], [7.438, 10.367, 15.377], [2.076, 4.323, 23.913], [9.672, 7.865, 18.675], [3.444, 0.827, 22.439], [8.69, 4.329, 22.454], [10.136, 0.828, 23.974], [9.805, 2.58, 22.161], [0.781, 9.574, 23.546], [5.777, 0.964, 13.403], [8.693, 0.828, 22.451], [2.076, 0.824, 23.91], [7.243, 6.838, 12.389], [5.709, 9.413, 16.055], [2.026, 6.083, 21.96], [10.133, 7.825, 23.978], [7.278, 2.582, 21.967], [0.321, 6.26, 18.257], [0.993, 4.105, 12.485], [1.593, 7.71, 16.2], [0.651, 4.216, 19.806], [9.009, 5.015, 11.781], [5.893, 4.396, 20.118], [5.504, 2.64, 18.465], [9.592, 4.377, 18.09], [8.838, 9.366, 11.86], [3.004, 4.164, 14.249], [0.509, 8.644, 12.519], [8.171, 0.452, 13.681], [2.274, 1.627, 15.818], [2.703, 5.757, 15.914], [5.928, 0.76, 20.002], [0.483, 2.124, 17.883], [3.566, 1.14, 10.444], [6.358, 6.03, 16.079], [6.293, 3.464, 14.751], [1.8, 9.513, 15.61], [8.712, 2.469, 14.26], [4.476, 2.428, 14.995], [4.502, 7.735, 16.521]]}, "structure_after_r2SCAN": {"cell_angstrom": [10.5, 10.5, 29.0], "elements": "O O O O Si O O Si Si Si O O Si O O O O Si Si O O O O O Si Si O Si O O O O O Si Si Si O Si Si Si Si O O O O O O Si O O O O O O O O O O Si Si Si O O Si O O Si O O O Si O O O O O Hf O O Hf O O O O Hf O O O O O O O Hf O Hf O Hf O O Hf O O Hf Hf Hf Hf O Hf Hf O O Hf O O Hf O O O O O O Hf Hf O Hf O O O O O Hf Hf Hf O O Hf O Hf O O Hf O O O O O O O O O O Dy O O Ce Ce O Dy O O Ce Ce O Ce O Ce O", "tags": "10110100000110001001000101100101011111111000110110010101111011101001000121111222212212211111221112221112111221121212212121112112121222221221122211111111111111111111111", "positions_angstrom": [[0.486, 5.142, 10.122], [8.428, 9.501, 7.169], [0.936, 2.079, 9.462], [3.084, 2.366, 12.367], [6.46, 1.243, 5.692], [3.315, 4.904, 11.73], [7.334, 5.438, 5.409], [0.918, 10.482, 6.206], [5.293, 10.36, 7.937], [8.407, 6.592, 5.868], [3.147, 2.494, 5.775], [1.298, 4.112, 16.553], [4.763, 10.095, 13.261], [2.041, 4.934, 5.746], [6.105, 4.55, 7.659], [6.341, 0.931, 7.285], [5.124, 10.462, 9.517], [0.314, 2.493, 8.019], [7.405, 8.448, 7.864], [2.085, 9.99, 9.846], [0.814, 1.424, 6.929], [8.409, 8.034, 5.037], [5.873, 8.886, 7.476], [4.881, 5.424, 9.681], [0.693, 5.272, 6.613], [8.512, 9.835, 10.339], [4.016, 9.81, 14.697], [3.574, 0.929, 5.82], [9.287, 2.164, 8.412], [4.81, 2.77, 9.554], [3.861, 0.274, 7.296], [1.958, 8.376, 13.717], [2.281, 0.068, 5.308], [0.872, 9.392, 9.043], [2.569, 3.858, 12.702], [8.541, 6.066, 12.846], [4.687, 7.151, 11.641], [1.166, 6.432, 9.421], [9.611, 1.656, 9.914], [7.899, 3.662, 14.815], [1.662, 2.585, 16.874], [7.872, 6.982, 7.36], [10.147, 10.115, 5.258], [5.003, 0.852, 5.022], [8.339, 9.499, 18.307], [0.418, 7.902, 9.643], [0.218, 3.897, 7.278], [5.738, 7.243, 12.868], [-0.152, 9.989, 14.141], [9.927, 5.966, 5.842], [1.153, 6.205, 7.841], [2.624, 6.729, 10.035], [7.592, 0.254, 5.032], [5.566, 5.973, 18.25], [3.555, 4.084, 7.786], [8.172, 0.921, 10.429], [6.994, 7.797, 15.91], [5.287, 6.369, 14.136], [10.343, 4.245, 11.343], [6.264, 4.364, 6.027], [3.897, 6.045, 10.781], [10.034, 10.28, 9.645], [8.113, 5.141, 14.108], [4.898, 4.13, 8.7], [9.74, 2.753, 11.098], [6.743, 2.852, 5.578], [3.355, 4.049, 6.16], [9.782, 7.031, 13.177], [0.94, 9.397, 7.41], [4.732, 4.597, 5.472], [8.635, 9.6, 5.559], [7.711, 8.752, 9.457], [4.492, 9.488, 22.094], [8.347, 2.27, 18.342], [8.383, 7.741, 20.257], [4.894, 0.856, 16.483], [6.988, 2.538, 19.793], [7.261, 0.742, 23.854], [1.963, 9.486, 21.888], [0.721, 2.489, 23.477], [7.261, 7.744, 23.866], [3.006, 5.975, 18.254], [7.26, 4.237, 23.86], [4.818, 4.242, 23.903], [9.529, 0.657, 18.642], [4.817, 7.736, 23.905], [4.496, 2.491, 22.089], [5.818, 7.76, 19.974], [3.114, 0.792, 20.158], [8.365, 0.667, 20.306], [3.091, 4.176, 20.217], [5.61, 9.439, 18.084], [5.966, 2.489, 23.483], [9.739, 9.488, 22.097], [4.395, 4.268, 18.603], [2.86, 2.543, 18.097], [4.46, 0.744, 18.499], [4.819, 0.741, 23.905], [7.212, 5.997, 21.905], [5.964, 9.488, 23.486], [3.069, 9.545, 18.173], [3.056, 7.77, 20.176], [6.974, 9.451, 19.803], [0.716, 5.989, 23.479], [1.664, 2.47, 19.854], [1.718, 9.506, 19.721], [3.782, 10.203, 12.024], [3.378, 7.739, 22.374], [5.96, 5.99, 23.486], [8.336, 4.287, 20.143], [4.401, 4.365, 16.485], [8.625, 7.74, 22.388], [0.549, 7.823, 20.046], [7.21, 9.49, 21.901], [7.026, 5.987, 19.788], [4.495, 5.991, 22.086], [10.073, 4.243, 23.908], [8.147, 4.147, 16.33], [2.014, 7.742, 23.852], [5.867, 8.858, 13.239], [9.741, 5.992, 22.093], [1.594, 5.967, 19.732], [4.321, 7.708, 18.542], [0.349, 9.517, 18.059], [3.381, 4.24, 22.371], [8.202, 6.241, 18.148], [0.535, 0.742, 20.035], [1.968, 2.491, 21.888], [7.369, 10.327, 15.452], [2.014, 4.236, 23.845], [9.619, 7.775, 18.596], [3.383, 0.739, 22.372], [8.629, 4.241, 22.386], [10.074, 0.74, 23.906], [9.743, 2.493, 22.094], [0.719, 9.486, 23.478], [5.695, 0.92, 13.49], [8.631, 0.74, 22.383], [2.014, 0.737, 23.842], [7.222, 6.849, 12.357], [5.63, 9.318, 16.024], [1.965, 5.995, 21.892], [10.072, 7.737, 23.91], [7.216, 2.495, 21.899], [0.271, 6.165, 18.213], [0.961, 4.11, 12.5], [1.493, 7.639, 16.197], [0.599, 4.127, 19.761], [9.005, 5.055, 11.69], [5.839, 4.307, 20.067], [5.447, 2.546, 18.412], [9.531, 4.293, 18.065], [8.801, 9.388, 11.853], [2.983, 4.176, 14.237], [0.449, 8.688, 12.526], [8.166, 0.358, 13.758], [2.198, 1.571, 15.75], [2.686, 5.733, 15.911], [5.87, 0.662, 19.949], [0.412, 2.064, 17.804], [3.56, 1.144, 10.433], [6.352, 5.908, 16.041], [6.277, 3.452, 14.702], [1.758, 9.467, 15.683], [8.695, 2.406, 14.218], [4.439, 2.419, 14.982], [4.406, 7.64, 16.476]]}, "notes_on_the_results": {"known_limit": "Where our DFT code holds a lanthanide's 4f shell in the core, it uses pslibrary's PAW files with an added f projector. That projector was set by agreement with VASP, so a repeat in VASP isn't wholly independent. "}, "run_times": ["melt and quench of 2 cells with the learned potential PET-MAD, 64 runs (167 atoms): 2,269 to 6,037 s each on 4 vCPUs (AMD EPYC, Intel Xeon).", "r²SCAN relaxation in our DFT code, 127 runs (167 atoms): 453 to 4,989 s each on 16 vCPUs (AMD EPYC, Intel Xeon).", "HSE06 single point in our DFT code, 4 runs (167 atoms): 740 to 1,771 s each on 16 vCPUs (Intel Xeon).", "r²SCAN relaxation in our DFT code, with no result as it passed its time limit: 21,604 s on 16 vCPUs (Intel Xeon)."]}